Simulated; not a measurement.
{"material": "Pm-3n Nb₃Pt(100) on Fm-3m ZrB₁₂(100)", "family": "joints between two conductors", "design": {"substrate": "ZrB12", "film": "Nb3Pt", "fit": 1}, "method": "One abrupt interface between two stoichiometric slabs in vacuum, at 0 K, with the film strained to the substrate. Indices are on the axes of each space group's standard setting. Each crystal was relaxed beforehand in r²SCAN+rVV10 in VASP. The learned potential PET-MAD ranked its faces and endings, and with D3 chose the arrangement, and but for magnetic metals and some other magnets set the film's thinning and inner displacements and each slab's far face, which DFT holds as they are. r²SCAN+rVV10 in our DFT code (PAW, 480 eV, dipole correction) relaxed up to 6 Å on each side of the interface, and the same atoms of each slab alone, for up to three pairs of endings. The values are those of the pair with the highest work of separation less the cost of its two cuts, which is the potential's less what the bare slabs gain in DFT.", "check_against_measurements": {"summary": "The works were compared with published values for 30 pairs. The 6 pairs of solid elements, whose values rest on estimated surface energies, were 0.27 J/m² off (root mean square), but the 24 of a metal on a carbide, nitride or boride, mostly measured as liquid drops and then raised by 28% (the median by which the solid metals' calculated surface energies exceed their liquids' measured surface tensions), were 1.3 J/m² too high on average, and their differences hardly beat predicting none (1.15 against 1.26 J/m²). The work functions of 41 faces, nearly all of elements, were 0.31 eV off, and 0.11 eV too low on average. Works between other compounds, and the distance, are unchecked. About a fifth of the library was added after this comparison: most of its magnets, ordered alloys and semimetals, every crystal of over 24 atoms, and those with Pr, Nd or a noble gas.", "properties": {"work of separation": {"bar": "missed, with an error in a change of 1.18 J/m², against a bar of 0.45 and 1.44 for predicting no change", "least_change_taken_as_resolved": "1.45 J/m²"}, "contact potential": {"bar": "missed, with an error in a change of 0.41 eV, against a bar of 0.30 and 0.82 for predicting no change", "least_change_taken_as_resolved": "0.45 eV"}}}, "warnings": ["Nothing tests how far the two crystals would react in time, or whether this interface could be grown. Other faces, endings or oxygen contents can give very different values."], "substrate": {"formula": "ZrB12", "space_group": "Fm-3m", "lattice_lengths_A": [7.388, 7.388, 7.388], "face": "(100)", "cells_in_the_ending": 1, "outer_planes_before_relaxing": "B₄, B₄ at 1.2 Å, ZrB₄ at 2.4 Å", "on_the_relaxed_bare_face": "each element's outermost atom lies at a depth of 0.0 Å for B and 2.5 Å for Zr", "bare_work_function_eV": 4.87}, "film": {"formula": "Nb3Pt", "space_group": "Pm-3n", "lattice_lengths_A": [5.159, 5.159, 5.159], "face": "(100)", "cells_in_the_ending": 1, "outer_planes_before_relaxing": "Nb₂Pt, Nb at 1.3 Å, Nb₂Pt at 2.6 Å", "on_the_relaxed_bare_face": "each element's outermost atom lies at a depth of 0.0 Å for Nb and 0.1 Å for Pt", "note": "The lattice lengths are the unstrained crystal's, and the bare levels the strained film's.", "bare_work_function_eV": 4.41}, "fit": "1 cell of Nb₃Pt(100) on 1 of ZrB₁₂(100), with [001] along [011], in 27.3 Å² and 59 atoms; the film is strained by +1.3% and +1.3% in the plane and −0.7% along its normal", "values": {"work_of_separation_J_per_m2": 5.45, "shortest_distance_across_A": 2.16, "contact_potential_eV": -0.45}, "standard_errors": {"work_of_separation_J_per_m2": 0.04, "contact_potential_eV": 0.26, "shortest_distance_across_A": 0.06}, "definitions": {"work_of_separation_J_per_m2": "The energy to part the interface into two relaxed slabs, with the film still strained.", "shortest_distance_across_A": "The shortest distance between an atom of the substrate and one of the film.", "contact_potential_eV": "The film's work function less the substrate's, on the bare faces that join.", "standard_errors": "Rough allowances for tied endings, a field in a slab, charge in r²SCAN's bands or a semimetal's gap on the k-mesh. They aren't statistical, and leave out the method's own error."}, "search": ["the learned potential PET-MAD, with D3's dispersion, relaxed 32 placings of 4 pairs of endings, and has a work of separation of 5.87 J/m² for this one", "ZrB₁₂ ends, before relaxing and in one cell of its face, in B₄, B₄ at 1.2 Å, ZrB₄ at 2.4 Å", "Nb₃Pt ends, before relaxing and in one cell of its face, in Nb₂Pt, Nb at 1.3 Å, Nb₂Pt at 2.6 Å"], "other_endings": ["in the same DFT with Nb₃Pt ending in Nb, Nb₂Pt at 1.3 Å, Nb at 2.6 Å, which ranks 0.08 J/m² behind: contact potential −0.97 eV and work of separation 5.36 J/m², with a bare work function of 3.90 eV for Nb₃Pt and Nb–B nearest across (its joined cell's furthest atom, of B, moved 0.53 Å)", "in the same DFT with ZrB₁₂ ending in ZrB₄, B₄ at 1.3 Å, B₄ at 2.4 Å, which ranks 1.19 J/m² behind: contact potential +0.18 eV and work of separation 4.25 J/m², with a bare work function of 4.24 eV for ZrB₁₂ and Pt–B nearest across (its joined cell's furthest atom, of B, moved 0.36 Å)", "another pair of endings ties with the first, in this ranking or in the potential's alone, so its values could have come first"], "bonding": "shortest distance across 2.16 Å (Pt–B, the film's atom first); contacts within 1.17 times their covalent radii and 0.7 Å of both atoms' shortest: Pt–B 11.0 per nm² at 2.16–2.53 Å, Nb–B 51.3 per nm² at 2.18–2.85 Å", "structure": {"cell_A": [[5.224, 0.0, 0.0], [0.0, 5.224, 0.0], [0.0, 0.0, 35.84]], "symbols": "Zr B B B B B B B B B B B B Zr B B B B B B B B B B B B Zr B B B B B B B B B B B B Nb Nb Nb Pt Nb Nb Nb Pt Nb Nb Nb Pt Nb Nb Nb Pt Nb Nb Nb Pt", "substrate_atoms": 39, "positions_from_the_learned_potential_A": [[2.65, 2.56, 7.12], [3.68, 0.27, 6.7], [2.03, 0.07, 6.92], [5.17, 3.16, 6.97], [4.97, 1.53, 6.69], [0.92, 0.89, 7.93], [4.32, 4.31, 7.92], [0.99, 4.24, 7.85], [4.39, 0.84, 8.17], [1.73, 1.7, 9.23], [3.52, 3.49, 9.22], [1.74, 3.48, 9.2], [3.52, 1.71, 9.32], [0.01, 0.0, 10.48], [0.86, 2.62, 10.49], [4.4, 2.65, 10.51], [2.58, 0.82, 10.51], [2.6, 4.37, 10.48], [3.5, 3.5, 11.75], [1.73, 1.73, 11.75], [3.5, 1.73, 11.75], [1.73, 3.5, 11.75], [4.35, 4.36, 12.93], [0.89, 0.9, 12.98], [4.33, 0.9, 12.96], [0.88, 4.33, 12.94], [2.62, 2.64, 13.98], [3.45, 0.0, 14.2], [1.77, 5.15, 14.18], [0.02, 3.48, 14.23], [5.2, 1.8, 14.23], [1.08, 1.0, 15.34], [4.19, 4.24, 15.43], [0.67, 4.56, 15.59], [4.52, 0.73, 15.56], [2.01, 1.94, 16.47], [3.2, 3.34, 16.58], [1.46, 3.51, 16.69], [3.71, 1.61, 16.84], [3.2, 2.43, 29.15], [1.92, 5.04, 27.95], [4.5, 5.04, 27.95], [0.59, 2.43, 28.06], [3.2, 2.43, 26.74], [0.59, 1.12, 25.51], [0.59, 3.74, 25.51], [3.21, 5.04, 25.47], [3.21, 2.43, 24.17], [1.91, 5.04, 22.93], [4.52, 5.03, 22.93], [0.6, 2.42, 22.93], [3.18, 2.43, 21.61], [0.57, 1.09, 20.45], [0.58, 3.72, 20.42], [3.24, 5.05, 20.38], [3.08, 2.51, 18.93], [2.05, 0.01, 17.86], [4.64, 4.95, 17.77], [0.39, 2.32, 18.06]], "relaxed_positions_A": [[2.65, 2.56, 7.12], [3.68, 0.27, 6.7], [2.03, 0.07, 6.92], [5.17, 3.16, 6.97], [4.97, 1.53, 6.69], [0.92, 0.89, 7.93], [4.32, 4.31, 7.92], [0.99, 4.24, 7.85], [4.39, 0.84, 8.17], [1.73, 1.7, 9.23], [3.52, 3.49, 9.22], [1.74, 3.48, 9.2], [3.52, 1.71, 9.32], [0.01, 0.0, 10.48], [0.86, 2.62, 10.49], [4.4, 2.65, 10.51], [2.58, 0.82, 10.51], [2.6, 4.37, 10.48], [3.5, 3.5, 11.75], [1.73, 1.73, 11.75], [3.5, 1.73, 11.75], [1.73, 3.5, 11.75], [4.36, 4.36, 12.92], [0.88, 0.89, 12.96], [4.33, 0.91, 12.96], [0.9, 4.32, 12.96], [2.6, 2.65, 14.04], [3.48, 0.0, 14.22], [1.79, 5.18, 14.17], [-0.01, 3.47, 14.22], [5.21, 1.78, 14.24], [1.09, 0.98, 15.38], [4.22, 4.23, 15.46], [0.73, 4.52, 15.56], [4.53, 0.72, 15.59], [2.05, 1.9, 16.51], [3.26, 3.31, 16.6], [1.55, 3.5, 16.59], [3.74, 1.59, 16.88], [3.25, 2.42, 29.25], [1.97, 5.03, 28.06], [4.55, 5.04, 28.06], [0.64, 2.42, 28.17], [3.25, 2.42, 26.84], [0.64, 1.12, 25.61], [0.64, 3.73, 25.62], [3.26, 5.03, 25.57], [3.26, 2.42, 24.28], [1.96, 5.03, 23.04], [4.57, 5.03, 23.04], [0.65, 2.42, 23.03], [3.23, 2.4, 21.68], [0.61, 1.08, 20.53], [0.65, 3.7, 20.51], [3.29, 5.01, 20.43], [3.24, 2.42, 19.04], [2.09, -0.06, 17.89], [4.68, 4.95, 17.84], [0.56, 2.38, 18.15]], "largest_force_eV_per_A": 0.014}, "run_times": ["structure search with the learned potential PET-MAD and D3 (59 atoms): 196 s on 16 vCPUs (AMD EPYC).", "r²SCAN+rVV10 relaxation of a slab in our DFT code, 7 runs (20 to 59 atoms): 46 to 187 s each on 16 vCPUs (AMD EPYC, Intel Xeon).", "r²SCAN+rVV10 single point of a slab in our DFT code, 7 runs (20 to 59 atoms): 16 to 59 s each on 16 vCPUs (AMD EPYC, Intel Xeon)."]}